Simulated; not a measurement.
{"formula": "Ta4SeS", "space_group": "P4mm", "property": "one free layer's structure and bands, and the energy to peel it off the crystal", "method": {"name": "r²SCAN+rVV10", "program": "dft", "known_error": "In our tests its exfoliation energies lay within the wide scatter of measurements for three crystals and 35% under the one measurement for a fourth, and of gapless layers only graphene has been compared, whose work function it put 0.3 eV too low."}, "notes": ["The layer is polar, so its work functions are for its lower face and then its upper one, by the heights in its structure.", "The layer's values leave out spin–orbit coupling.", "The shortest contact between the crystal's layers is Se–S.", "The layer was relaxed with about 14 Å of vacuum between its images, keeping its symmetry, and wasn't tested for distortions or unstable vibrations. Its cell is converged to about 0.3% by its stress, with any steps made between relaxations in fixed cells.", "The space group and the ground state are the bulk crystal's, as are the sizes of the errors in the later notes, though their warnings about the method hold for the layer too."], "values": {"exfoliation_energy_meV_per_Å2": 38.5, "exfoliation_energy_meV_per_atom": 71, "layer_band_gap_eV": 0.0, "layer_states_at_fermi_level_per_eV_per_atom": 0.61, "layer_work_function_eV": [3.7, 3.85], "layer_step_in_vacuum_level_eV": 0.14, "layer_magnetic_order": "none", "layer_thickness_between_outermost_nuclei_Å": 7.06, "layer_strain_when_freed_percent": 0.0, "layer_spacing_in_the_crystal_Å": 9.62, "shortest_contact_between_layers_Å": 3.49}, "structure": {"free_layer": {"layer_group_in_its_standard_setting": "p4mm", "cell": {"a": 3.339, "b": 3.339, "gamma": 90.0}, "columns": ["element", "x", "y", "height_Å"], "atoms": [["Ta", 0.5, 0.5, -2.288], ["Ta", 0.0, 0.0, -0.664], ["Ta", 0.5, 0.5, 0.862], ["Ta", 0.0, 0.0, 2.536], ["Se", 0.0, 0.0, -3.529], ["S", 0.5, 0.5, 3.529]], "relaxed_in": "r²SCAN+rVV10"}, "bulk_crystal": {"cell": {"a": 3.339, "c": 9.618}, "sites": [["Ta", "1a", 0, 0, 0], ["Ta", "1a", 0, 0, 0.3354], ["Ta", "1b", 0.5, 0.5, 0.1592], ["Ta", "1b", 0.5, 0.5, 0.8293], ["Se", "1a", 0, 0, 0.7019], ["S", "1b", 0.5, 0.5, 0.4342]], "relaxed_in": "r²SCAN+rVV10", "starting_structure": "a calculated one from the Materials Project"}}, "ground_state": {"method": "r²SCAN+rVV10", "program": "dft", "energy_above_hull_meV_per_atom": 30, "magnetic_order": "none"}, "run_times": {"this_property": ["r²SCAN+rVV10 single point, 5 runs (6 atoms): from 17 s (289 k-points, cell with vacuum) to 34 s (289 k-points, spin-polarised, cell with vacuum) on 4 vCPUs (AMD EPYC), summing to 2.1 min.", "r²SCAN+rVV10 single point (6 atoms, 2,023 k-points): 17 s on 16 vCPUs (AMD EPYC).", "r²SCAN+rVV10 relaxation in a fixed cell, 2 runs (6 atoms, 289 k-points, cell with vacuum, 5 steps): 9 to 11 s each on 16 vCPUs (AMD EPYC).", "r²SCAN+rVV10 single point with band energies (6 atoms, 289 k-points, bands at 120 k-points, cell with vacuum): 10 s on 16 vCPUs (AMD EPYC).", "Together these used 21 vCPU-minutes."]}}